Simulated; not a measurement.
{"formula": "SrSeO3", "space_group": "P2_1/m", "property": "band gap", "method": {"name": "HSE06, without phonons or spin–orbit coupling, but for the values that name the coupling", "program": "dft"}, "notes": ["HSE06's band edges were sought on its k-mesh, at points where the ground state's bands lie at or near their edges, and where its own levels pointed to a narrower gap. So a place that symmetry doesn't fix is usually taken from those bands, and is only rough.", "Coordinates of k are in the reciprocal axes of the conventional cell."], "structure": {"cell": {"a": 4.469, "b": 5.477, "c": 6.551, "beta": 107.27}, "sites": [["Sr", "2e", 0.1566, 0.25, 0.3], ["Se", "2e", 0.4327, 0.25, 0.8423], ["O", "2e", 0.8277, 0.25, 0.8901], ["O", "4f", 0.3221, 0.0104, 0.6708]], "relaxed_in": "r²SCAN", "starting_structure": "a measured one from the Crystallography Open Database"}, "values": {"band_gap_eV": 5.15, "gap_type": "direct", "valence_top_at": "near k = (0.5, 0.26, −0.5)", "conduction_bottom_at": "near k = (0.5, 0.26, −0.5)", "least_direct_gap_eV": 5.15, "band_gap_with_spin_orbit_eV": 5.15}, "ground_state": {"method": "r²SCAN", "program": "dft", "energy_above_hull_meV_per_atom": 0, "band_gap_eV": 4.23, "magnetic_order": "none"}, "notes_on_the_results": {"notes": ["Spin–orbit coupling doesn't change the gap in r²SCAN on this structure, and so is taken not to change HSE06's."], "on_the_method": {"known_error": "In our tests on crystals other than halides to which it gave 4 to 6 eV, HSE06 missed 14 measured band gaps by 0.4 eV on average, nearly always too narrow, and 28 edges of absorption by as much, either way."}}, "run_times": {"this_property": ["HSE06 single point with band energies (10 atoms, 36 k-points, bands at 2 k-points): 34 s on 16 vCPUs (AMD EPYC).", "r²SCAN+SOC single point with band energies (10 atoms, 60 k-points, with a search for the band edges): 67 s on 16 vCPUs (AMD EPYC).", "Together these used 27 vCPU-minutes.", "Of these, the runs added for a study of the band edges with spin–orbit coupling used 18 vCPU-minutes."]}}